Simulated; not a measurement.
{"material": "amorphous Ba₀.₆Si₀.₄O₁.₄ on GaAs", "family": "amorphous insulators on silicon, germanium and other cubic channels", "design": {"channel": "GaAs", "host": "Ba", "guest": "Si", "share": 0.4, "nitrogen": 0}, "what": "one cell of amorphous Ba₀.₆Si₀.₄O₁.₄", "formula": "Ba25O59Si17", "method": "Quenched from the melt with the learned potential PET-MAD, which also gave the vibrations, and relaxed with its cell in r²SCAN (our DFT code). The gap with vibrations is from one snapshot, so its difference from the gap at rest is noisy. A gap is at Γ. It passes over one filled level for every 20 anions, and up to as many empty ones that are spread over fewer than ten atoms. The optical permittivity is from r²SCAN in VASP.", "check_against_measurements": {"summary": "This method failed its check, against internal photoemission from one group on 12 channels and photoemission from seven groups on silicon. Between channels, a change in the insulator's conduction edge over the channel's valence edge was 0.68 eV off (root mean square), where 0.5 was allowed and predicting no change gives 0.70. A change of insulator was 0.69 eV off for electrons, against 0.64, and 0.87 for holes, against 0.92. Without silica, both were about twice as far off as predicting no change. Against internal photoemission, the conduction edges of insulators other than silica lay 0.5 eV too low on silicon, on average, and 0.5 eV too high on germanium. Barriers for holes were 0.7 eV too high on average, and Al₂O₃'s and HfO₂'s on silicon 0.9 to 2.3 eV too high. Nine of the alloy channels weren't compared, SiGe among them. The channel's gap, which the barrier for electrons subtracts, is unchecked, as are the density, the permittivity and the bonds.", "properties": {}}, "caveats": ["By our own rule, a cell is partly crystallised if its cations' strongest Bragg peak is over half a perfect crystal's. Glassy ones have 0.15 to 0.4 of it, and some lie between.", "The hybrid's gaps of these glasses can miss those of real films by about 2 eV either way. Silica's is 9.9 eV against a measured 8.9 (Afanas'ev and Stesmans, 2000)."], "quench_ps": 13.8, "partly_crystallised": false, "density_g_cm3": 4.371, "optical_permittivity_zz": 2.87, "gap_ev": {"r2scan": 3.618, "hse06": 4.539, "dielectric_dependent_pbe0": 6.114, "dielectric_dependent_pbe0_with_vibrations": 6.058}, "cations": {"Ba": {"anions_around": 6.48, "median_bond_angstrom": 2.754}, "Si": {"anions_around": 4.0, "median_bond_angstrom": 1.629}}, "largest_force_left_ev_angstrom": 0.019, "structure_from_learned_potential": {"lattice_angstrom": [[12.264, 0.0, 0.0], [0.0, 12.264, 0.0], [0.0, 0.0, 12.264]], "sites_fractional": [["O", 0.7781, 0.0594, 0.2903], ["O", 0.1038, 0.8378, 0.6954], ["O", 0.9544, 0.7333, 0.5665], ["O", 0.6886, 0.2484, 0.3195], ["Si", 0.4839, 0.4048, 0.5997], ["O", 0.1625, 0.0215, 0.5991], ["O", 0.9063, 0.2378, 0.3392], ["O", 0.2776, 0.1422, 0.7865], ["O", 0.3141, 0.1978, 0.2333], ["Ba", 0.8282, 0.4303, 0.2977], ["Ba", 0.0913, 0.0449, 0.8057], ["O", 0.322, 0.6548, 0.9747], ["O", 0.439, 0.6839, 0.4621], ["Ba", 0.5743, 0.1576, 0.5164], ["O", 0.652, 0.7944, 0.626], ["O", 0.2104, 0.9111, 0.9607], ["Ba", 0.2232, 0.61, 0.5159], ["O", 0.8212, 0.6953, 0.3969], ["Si", 0.4738, 0.9482, 0.2995], ["O", 0.1482, 0.5643, 0.7221], ["Ba", 0.1671, 0.8731, 0.3315], ["Si", 0.2035, 0.9036, 0.6315], ["Si", 0.9703, 0.8235, 0.6658], ["Ba", 0.51, 0.5846, 0.0703], ["O", 0.441, 0.0321, 0.8645], ["Ba", 0.4554, 0.8648, 0.5639], ["Ba", 0.3383, 0.0768, 0.0647], ["Si", 0.4206, 0.6898, 0.3309], ["O", 0.5447, 0.4706, 0.7065], ["O", 0.7567, 0.4135, 0.7352], ["Si", 0.6123, 0.7365, 0.7393], ["O", 0.4756, 0.2831, 0.6477], ["O", 0.637, 0.4799, 0.9046], ["Si", 0.1244, 0.9122, 0.0607], ["Ba", 0.8097, 0.8347, 0.9345], ["O", 0.9224, 0.9402, 0.6329], ["Ba", 0.6327, 0.611, 0.4857], ["Ba", 0.7758, 0.9026, 0.4742], ["Si", 0.3539, 0.3429, 0.0395], ["Si", 0.712, 0.4078, 0.9982], ["O", 0.0112, 0.1713, 0.971], ["Ba", 0.6596, 0.1234, 0.1154], ["O", 0.4555, 0.2566, 0.0565], ["O", 0.928, 0.7636, 0.7742], ["Si", 0.9355, 0.5227, 0.0212], ["Ba", 0.4163, 0.8277, 0.91], ["Ba", 0.8517, 0.2399, 0.8209], ["Ba", 0.4818, 0.3523, 0.2853], ["O", 0.0295, 0.2305, 0.7118], ["O", 0.1882, 0.141, 0.3972], ["O", 0.5608, 0.9614, 0.3983], ["O", 0.8422, 0.4345, 0.9731], ["O", 0.694, 0.2812, 0.9678], ["O", 0.6289, 0.7972, 0.8546], ["O", 0.0059, 0.9529, 0.9988], ["O", 0.5131, 0.6118, 0.2759], ["O", 0.1045, 0.7922, 0.1135], ["O", 0.9227, 0.531, 0.4907], ["O", 0.1561, 0.0016, 0.1522], ["O", 0.4361, 0.8192, 0.2891], ["Ba", 0.111, 0.7028, 0.8835], ["Ba", 0.2032, 0.5811, 0.1333], ["O", 0.364, 0.388, 0.9129], ["O", 0.3554, 0.0082, 0.3392], ["Si", 0.6606, 0.4924, 0.7708], ["O", 0.5057, 0.9969, 0.1818], ["O", 0.3971, 0.2057, 0.4258], ["Si", 0.3121, 0.1385, 0.3494], ["Si", 0.3641, 0.0453, 0.7582], ["O", 0.9513, 0.9336, 0.3149], ["O", 0.3683, 0.4422, 0.1277], ["Si", 0.9387, 0.0708, 0.015], ["O", 0.6755, 0.4459, 0.1179], ["O", 0.4813, 0.7137, 0.7314], ["O", 0.2469, 0.8258, 0.5364], ["O", 0.4302, 0.0646, 0.6469], ["O", 0.2947, 0.6598, 0.3026], ["O", 0.2333, 0.2871, 0.046], ["O", 0.0462, 0.5003, 0.9519], ["Ba", 0.1455, 0.3366, 0.8639], ["Ba", 0.9378, 0.5447, 0.7032], ["O", 0.0417, 0.6801, 0.377], ["O", 0.7859, 0.1316, 0.4866], ["Si", 0.8714, 0.9862, 0.2261], ["O", 0.8971, 0.6477, 0.0005], ["Ba", 0.9187, 0.7259, 0.2017], ["O", 0.8251, 0.0605, 0.9508], ["Ba", 0.5118, 0.2503, 0.8498], ["Ba", 0.1004, 0.212, 0.1987], ["Si", 0.7914, 0.1754, 0.3615], ["Ba", 0.3493, 0.5533, 0.7855], ["O", 0.2964, 0.9236, 0.7325], ["O", 0.5594, 0.4139, 0.4922], ["O", 0.8087, 0.9014, 0.1491], ["O", 0.3615, 0.4524, 0.587], ["Ba", 0.272, 0.2324, 0.5927], ["O", 0.9551, 0.5031, 0.1515], ["O", 0.6871, 0.6198, 0.7408], ["Si", 0.9366, 0.657, 0.4535], ["Ba", 0.0009, 0.1329, 0.5249], ["O", 0.9241, 0.0839, 0.1475]]}, "structure_after_r2scan": {"lattice_angstrom": [[12.175, -0.031, -0.293], [-0.031, 12.376, -0.052], [-0.293, -0.052, 12.247]], "sites_fractional": [["O", 0.7766, 0.0602, 0.2831], ["O", 0.1076, 0.8405, 0.6975], ["O", 0.9493, 0.7393, 0.5663], ["O", 0.6835, 0.2466, 0.3148], ["Si", 0.4771, 0.4046, 0.5976], ["O", 0.1682, 0.0206, 0.6006], ["O", 0.9039, 0.2372, 0.3371], ["O", 0.2908, 0.1395, 0.7916], ["O", 0.3118, 0.2, 0.2335], ["Ba", 0.8316, 0.4288, 0.2936], ["Ba", 0.0981, 0.0488, 0.8085], ["O", 0.3249, 0.6543, 0.9733], ["O", 0.444, 0.6843, 0.463], ["Ba", 0.5781, 0.16, 0.5215], ["O", 0.6523, 0.79, 0.6315], ["O", 0.2099, 0.9097, 0.9641], ["Ba", 0.2215, 0.614, 0.5125], ["O", 0.8142, 0.7086, 0.3899], ["Si", 0.4742, 0.9495, 0.2999], ["O", 0.1427, 0.5635, 0.7246], ["Ba", 0.1705, 0.8813, 0.3322], ["Si", 0.2076, 0.9031, 0.6356], ["Si", 0.9716, 0.8272, 0.6669], ["Ba", 0.5103, 0.5721, 0.0694], ["O", 0.4533, 0.0285, 0.8771], ["Ba", 0.4588, 0.8662, 0.5642], ["Ba", 0.3371, 0.079, 0.0628], ["Si", 0.4174, 0.6929, 0.3322], ["O", 0.5394, 0.4718, 0.7056], ["O", 0.7538, 0.4125, 0.7329], ["Si", 0.6104, 0.7323, 0.7416], ["O", 0.4749, 0.2841, 0.6467], ["O", 0.6399, 0.4758, 0.903], ["Si", 0.1236, 0.9142, 0.0608], ["Ba", 0.8145, 0.8329, 0.9315], ["O", 0.9244, 0.9438, 0.6346], ["Ba", 0.6372, 0.6075, 0.4892], ["Ba", 0.7718, 0.904, 0.4698], ["Si", 0.3529, 0.3407, 0.0379], ["Si", 0.7207, 0.4067, 0.9961], ["O", 0.0052, 0.1695, 0.9697], ["Ba", 0.6561, 0.119, 0.1041], ["O", 0.4576, 0.2583, 0.0591], ["O", 0.9323, 0.7672, 0.7739], ["Si", 0.942, 0.5234, 0.0225], ["Ba", 0.4232, 0.8258, 0.9178], ["Ba", 0.8486, 0.236, 0.8148], ["Ba", 0.4799, 0.3447, 0.2881], ["O", 0.0296, 0.2259, 0.7128], ["O", 0.1869, 0.1348, 0.3912], ["O", 0.5626, 0.9665, 0.402], ["O", 0.8503, 0.4329, 0.97], ["O", 0.7003, 0.2808, 0.9668], ["O", 0.6282, 0.7902, 0.8598], ["O", 0.0046, 0.9545, 0.994], ["O", 0.5026, 0.6152, 0.2707], ["O", 0.1034, 0.797, 0.115], ["O", 0.89, 0.5411, 0.4964], ["O", 0.1567, 0.0058, 0.1512], ["O", 0.4338, 0.822, 0.2947], ["Ba", 0.1152, 0.706, 0.8861], ["Ba", 0.2063, 0.5829, 0.1329], ["O", 0.3654, 0.3918, 0.9149], ["O", 0.3558, 0.0099, 0.3343], ["Si", 0.6592, 0.4906, 0.7702], ["O", 0.505, 0.9931, 0.1818], ["O", 0.3961, 0.2022, 0.4297], ["Si", 0.3107, 0.1373, 0.3473], ["Si", 0.3765, 0.0425, 0.7665], ["O", 0.9543, 0.9408, 0.3179], ["O", 0.362, 0.4373, 0.13], ["Si", 0.9341, 0.0689, 0.0107], ["O", 0.6895, 0.4475, 0.1153], ["O", 0.4781, 0.7119, 0.729], ["O", 0.2478, 0.8255, 0.5411], ["O", 0.4447, 0.0633, 0.6596], ["O", 0.2869, 0.6685, 0.308], ["O", 0.2341, 0.2793, 0.0344], ["O", 0.0543, 0.5048, 0.9583], ["Ba", 0.1427, 0.3479, 0.8558], ["Ba", 0.9288, 0.5524, 0.7071], ["O", 0.0325, 0.666, 0.3854], ["O", 0.7863, 0.1311, 0.4816], ["Si", 0.8716, 0.9876, 0.2243], ["O", 0.8995, 0.6455, 0.9996], ["Ba", 0.9209, 0.7256, 0.2024], ["O", 0.818, 0.0568, 0.9443], ["Ba", 0.5097, 0.254, 0.8505], ["Ba", 0.0982, 0.2138, 0.1899], ["Si", 0.7885, 0.175, 0.3569], ["Ba", 0.3482, 0.5543, 0.7832], ["O", 0.3053, 0.9238, 0.7372], ["O", 0.5507, 0.4144, 0.4922], ["O", 0.8105, 0.8992, 0.1466], ["O", 0.3521, 0.4479, 0.5843], ["Ba", 0.2738, 0.2234, 0.594], ["O", 0.9637, 0.5044, 0.1536], ["O", 0.6865, 0.6171, 0.7443], ["Si", 0.9235, 0.6607, 0.4555], ["Ba", 0.0016, 0.1258, 0.5196], ["O", 0.9222, 0.0821, 0.1436]]}, "run_times": ["r²SCAN and HSE06 on the channel's crystal in our DFT code (8 atoms): 46 s on 16 vCPUs (Intel Xeon).", "melt, quench and vibrations of the glass with PET-MAD, 6 runs (101 atoms): 2,441 to 2,555 s each on 4 vCPUs (AMD EPYC).", "r²SCAN relaxation of the glass in our DFT code, 6 runs (101 atoms): 226 to 687 s each on 16 vCPUs (AMD EPYC, Intel Xeon).", "levels of the glass in our DFT code, once with HSE06 and twice with dielectric-dependent PBE0, 6 runs (101 atoms): 217 to 261 s each on 16 vCPUs (AMD EPYC).", "melt and quench of the insulator on the channel with PET-MAD, 10 runs (227 atoms): 557 to 1,457 s each on 16 vCPUs (AMD EPYC, Intel Xeon).", "r²SCAN relaxation of the stack in our DFT code, 10 runs (227 atoms): 306 to 691 s each on 16 vCPUs (Intel Xeon)."]}